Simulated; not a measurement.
{"molecule": "CaI2", "what": "The cross section and rate for the ionisation of calcium diiodide by electrons, with its polarisability, in the gas", "formula": "CaI2", "about": "Each species is calculated as one molecule in vacuum, in its lowest form found. Molecules are chosen to fill series, and some have never been made.", "series": ["The ions of MI2, in the gas", "The ions of CaX2, in the gas"], "method": {"structure": "The lowest form found of the neutral, a singlet, from starts that the learned potential OrbMol-v2 proposed. It was relaxed in ωB97X-D3(BJ), in PySCF.", "cross_section": "The binary-encounter-Bethe (BEB) model of Kim and Rudd (Phys. Rev. A 50, 3954), a formula with no fitted constant, on the binding and kinetic energies of Hartree–Fock orbitals from PySCF 2.15.1. Those are in def2-TZVP. The level with the largest share (93%) of the orbital that ωB97X-D3(BJ)'s ion lacks is moved to ωB97M-V's vertical ionisation energy, as is any that lies above that, and the others keep Hartree–Fock's energies, which are often too deep. The rates depend strongly on those levels, so they're rougher than the peak. It's the total over all the ions that a collision gives, but leaves out excitation followed by autoionisation. Orbitals of like energies are listed together. Atoms beyond Ne have that basis uncontracted, and SBKJC core potentials, after Huo and Kim (Chem. Phys. Lett. 319, 576). Ionisation from those cores is left out.", "on_G₀W₀'s_levels": "The same sum, on ωB97X-D3(BJ)'s orbitals in that basis, with their binding energies from PySCF's G₀W₀ (density-fitted, by analytic continuation), and with no level moved. Each estimates a band of the photoelectron spectrum, without spin–orbit coupling, though beyond about 20 eV a real band often breaks up into satellites. Levels that DFT puts deeper than 40 eV only keep DFT's energies, and are marked so. A level's make-up is Löwdin's, in the free atoms' orbitals.", "dipole_and_polarisability": "ωB97M-V without its VV10 term, in PySCF, with all electrons in x2c-TZVPPall and diffuse functions. The polarisability is the electronic part alone, from the dipole in small static fields."}, "checks_against_measurements": ["On 13 measured peak cross sections of main-group molecules (etchants, CO2 and halides of Si, Ga, Ge and Sn), BEB on Hartree–Fock's levels is off by a mean of 1.54 Å² (20.6%), and it misses the limits that were set beforehand (20% in values, 50% in their differences, and 85% of those with the right sign). Its mean signed error is -9.8%, and its largest is 3.71 Å². Its differences between related molecules are 38% off, and 10 of the 11 that are clearly not zero have the right sign. On those 13, BEB on G₀W₀'s levels is off by 22.7%, and misses the limits too. On 7 more (alcohols, oxides of nitrogen and C2H2), which are too few to judge, the two are off by 12.5% and 20.6%, or 16.1% and 19.5% with a rough value for SiMe4.", "The rates, and the cross sections away from the peak, aren't checked.", "On 240 measured photoelectron bands up to 20 eV, of 50 small closed-shell molecules with no metal (matched in order), G₀W₀ is off by a mean of 0.24 eV (1.6%) and at most 1.0 eV, which passes the limit of 3% that was set beforehand. On 58 measured first bands of closed shells, many with heavy atoms, G₀W₀ is off by a mean of 0.15 eV (1.3%) and at most 0.5 eV, which passes the limit of 3% that was set beforehand. Radicals' aren't checked.", "On 16 measured polarisabilities (of hydrides, halides, three metallocenes and OsO4), ωB97M-V is off by a mean of 0.31 Å³ (3.6%), which passes the limit of 6% that was set beforehand, as do its trends. It had no case like this one, so this counts as unchecked."], "vertical_ionisation_energy_eV": {"ωB97M-V": 9.3, "PBE0-D3(BJ)": 8.81, "r²SCAN-D4": 8.63, "B2GP-PLYP-D3(BJ)": 9.07, "CCSD(T)": 9.33}, "Hartree–Fock_orbitals_[binding_eV,kinetic_eV,electrons]": [[9.8, 11.9, 4, "moved to the ionisation energy"], [9.9, 12.4, 4], [10.2, 12.7, 2], [11.2, 13.0, 2], [23.3, 10.0, 4]], "BEB_cross_section_Å²": {"10 eV": 0.399, "12 eV": 2.78, "15 eV": 6.2, "20 eV": 10.0, "30 eV": 13.7, "50 eV": 15.1, "70 eV": 14.4, "100 eV": 12.8, "200 eV": 9.0, "500 eV": 4.81, "1000 eV": 2.8}, "its_peak": {"eV": 48, "Å²": 15.1}, "BEB_rate_coefficient_for_Maxwellian_electrons_m³_per_s": {"kT = 2 eV": {"value": 1.2e-15, "with_the_methods'_highest_and_lowest_ionisation_energies": [1.2e-15, 1.5e-15]}, "kT = 3 eV": {"value": 7.8e-15, "with_the_methods'_highest_and_lowest_ionisation_energies": [7.7e-15, 9.3e-15]}, "kT = 5 eV": {"value": 3.9e-14, "with_the_methods'_highest_and_lowest_ionisation_energies": [3.9e-14, 4.4e-14]}, "kT = 10 eV": {"value": 1.5e-13, "with_the_methods'_highest_and_lowest_ionisation_energies": [1.5e-13, 1.7e-13]}}, "on_G₀W₀'s_levels": {"G₀W₀_levels_[binding_eV,kinetic_eV,electrons,make-up]": [[9.6, 12.3, 8, "98% I 5p"], [9.9, 12.9, 2, "99% I 5p"], [10.8, 13.3, 2, "89% I 5p"], [20.1, 10.2, 4, "97% I 5s"]], "BEB_cross_section_Å²": {"10 eV": 0.344, "12 eV": 2.84, "15 eV": 6.28, "20 eV": 10.1, "30 eV": 14.1, "50 eV": 15.6, "70 eV": 14.8, "100 eV": 13.2, "200 eV": 9.26, "500 eV": 4.94, "1000 eV": 2.88}, "its_peak": {"eV": 48, "Å²": 15.6}, "BEB_rate_coefficient_for_Maxwellian_electrons_m³_per_s": {"kT = 2 eV": 1.2e-15, "kT = 3 eV": 7.9e-15, "kT = 5 eV": 4e-14, "kT = 10 eV": 1.6e-13}, "agreement": "Its first level, at 9.58 eV, is within 1% of ωB97M-V's vertical ionisation energy without its spin–orbit shift. Its peak is 3% above that on Hartree–Fock's levels, and its rate at kT = 3 eV is 1% above theirs."}, "in_ωB97M-V": {"dipole_moment_D": 0.0, "mean_polarisability_Å³": 15.5}, "atoms_in_ωB97X-D3(BJ)_Å": "Ca 0.000 0.000 0.000; I -1.370 1.536 1.869; I 1.370 -1.536 -1.869", "run_times": ["ωB97X-D3(BJ) relaxations of a neutral species, with its vibrations, and its single points in four functionals and with spin–orbit coupling, and its ions at that structure, its Hartree–Fock orbitals and its dipole in small fields, in PySCF (3 atoms): 229 s on 4 vCPUs (AMD EPYC).", "ωB97X-D3(BJ) single points of a neutral and its cation, with the neutral's Hartree–Fock orbitals and G0W0 levels, in PySCF (3 atoms): 29 s on 4 vCPUs (AMD EPYC)."]}